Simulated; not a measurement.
{"formula": "CsNb4Br11", "space_group": "Pmma", "property": "point defect", "of": {"defect": "Te on Br's site", "site": ["Br", "4j", 0.0873, 0.5, 0.2224]}, "method": {"name": "HSE06 supercell at one k-point, with the atoms held where r²SCAN+rVV10 left them after a search in PBEsol, and corrected for its size", "program": "VASP 6.6.1, with our DFT code for the band gap and the permittivities, and pydefect 0.10.1 for the correction"}, "notes": ["Only the nearest neighbours are listed, so longer bonds may be left out."], "caution": "Some of these results are doubtful; see the notes after them.", "values": {"host_band_gap_eV": 1.09, "stable_charges": null, "transition_levels": [{"charges": "0/-1", "above_valence_band_eV": null, "below_conduction_band_eV": null}]}, "structure": {"cell": {"a": 16.961, "b": 7.289, "c": 7.014}, "sites": [["Cs", "2e", 0.25, 0, 0.4954], ["Nb", "4g", 0, 0.2934, 0], ["Nb", "4j", 0.1388, 0.5, 0.8787], ["Br", "2f", 0.25, 0.5, 0.584], ["Br", "4i", 0.0849, 0, 0.1379], ["Br", "4j", 0.0873, 0.5, 0.2224], ["Br", "4k", 0.25, 0.2623, 0.0137], ["Br", "8l", 0.0778, 0.245, 0.6777]], "relaxed_in": "r²SCAN+rVV10", "starting_structure": "a measured one from the Crystallography Open Database"}, "ground_state": {"method": "r²SCAN+rVV10", "program": "our DFT code", "energy_above_hull_meV_per_atom": 0, "magnetic_order": "none"}, "notes_on_the_results": {"notes": ["Charges from +1 to −1 were calculated, in a supercell of 64 atoms whose images lie 10.1 Å apart. There, at one mean-value k-point, away from Γ, VASP relaxed ten defect structures with PBEsol, and then, with r²SCAN+rVV10, the best at each charge that the defect held. A relaxation stops, often at its first step in the second functional, once it is predicted to gain under 4 meV more in the first or 8 meV in the second, and that gain is counted. One that runs out of steps may have up to 50 meV left. The size correction (after Kumagai and Oba) uses a static permittivity of 6.5 to 9.9 by axis, from our DFT code's perturbation theory with r²SCAN. That functional gives this crystal a direct gap of only 0.51 eV, so the permittivity is a rough one, from a coarse k-mesh that avoids the points of high symmetry. Of three sites it is on the one that is lowest at a charge of −1, by 0.86 and 0.88 eV in PBEsol. Its other charges were started only there, and on another site its levels may differ. Of the five sites that Br has, only three were calculated.", "VASP then ran HSE06 on three of the defect's structures and on the perfect cell, with the atoms held. Those are the states that were stable in r²SCAN or might become so, and the hybrid hasn't tested any other charge. The valence-band top is the perfect cell's highest level, moved by r²SCAN's step from its k-point to the true top, and the gap of 1.1 eV is HSE06's by our DFT code.", "In a hybrid, at least one of this crystal's defects came out stable throughout the gap with its spin spread over many atoms. So the host's own atoms probably take moments in any cell that has spin, which then lies far too low beside those that were run without it. No charge or level here is settled.", "As the Fermi level rises through the gap, the defect's charge seems to go from 0 to −1. (0/−1) isn't settled, and came out 0.97 eV above the valence-band top and 0.12 eV below the conduction-band bottom. No positive state was found to be stable in the gap (though the crossing (+1/0) lies only 0.05 eV inside the valence band).", "Counting from the valence-band top, the study from r²SCAN+rVV10's energies, in the same gap, has (+1/0) at 0.07 eV; (0/−1) at 0.92 eV.", "At a charge of −1, it has 3 Nb at 2.66 to 2.72 Å, where Br had 3 Nb at 2.56 to 2.63 Å. At a charge of 0, with one unpaired electron and 77% of the atoms' spin on two Nb, it has 3 Nb at 2.67 to 2.72 Å, where Br had 3 Nb at 2.56 to 2.63 Å.", "The remaining notes are on the crystal's structure and ground state.", "In r²SCAN+rVV10, a gap as narrow as this crystal's is often half the real one, or less."], "on_the_method": {"known_error": "Only two deep acceptors' levels were checked, which were 0.06 and 0.13 eV deeper than measured."}}, "run_times": {"this_property": ["Our DFT code, r²SCAN single point (32 atoms, 12 k-points): 16 s on 4 vCPUs (AMD EPYC).", "Our DFT code, r²SCAN single point (32 atoms, 60 k-points): 17 s on 16 vCPUs (AMD EPYC).", "Our DFT code, r²SCAN single point with band energies, 3 runs (32 atoms): from 9 s (24 k-points, bands at 4 k-points) to 27 s (36 k-points, bands at 39 k-points) on 16 vCPUs (AMD EPYC), summing to 58 s.", "Our DFT code, HSE06 single point with band energies (32 atoms, 12 k-points, bands at 2 k-points): 3.6 min on 32 vCPUs (AMD EPYC).", "Our DFT code, r²SCAN DFPT permittivity and Born charges with their ground state (32 atoms, 12 k-points): 12 min on 16 vCPUs (Intel Xeon).", "Our DFT code, r²SCAN DFPT Γ-point phonons with their ground state (32 atoms, 12 k-points): 86 min on 16 vCPUs (AMD EPYC).", "pydefect, finite-size charge corrections, 12 runs: 2 to 4 s each on 4 vCPUs, summing to 30 s.", "Its runs, timed or not, include those on the perfect crystal, and the semilocal search for the defect's structures."]}}